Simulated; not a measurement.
{"formula": "La2US5", "space_group": "Pnma", "property": "orbital make-up of the electronic states", "method": {"name": "r²SCAN, with Löwdin's projections of the states", "program": "our DFT code", "known_error": "In our tests on 61 crystals, our DFT code and VASP agreed within 0.05 eV on a centre and 1 point on a share nine times in ten, but another choice of orbitals often changes a share by 10 to 60% of itself, and typically moves a centre by 0.1 eV, or by 0.3 for an early metal's d and 0.7 for a metal's p."}, "notes": ["Our DFT code projects the states on free atoms' orbitals, made orthogonal by Löwdin's method, and our own script averages over energy, so counts and shares are approximate.", "A shell's centre is the mean energy of the middle 80% of its filled states, over all its element's atoms, and its marks are the means around their 10% and 90% points. Its count includes its share of the bonds, so a formally empty shell has one too.", "In reality the 5f states of U are much changed by spin–orbit coupling and by correlation, which are left out, so their figures are only a rough guide.", "The shares of the highest filled and the lowest empty state are means over any states that are degenerate with them. Those within 0.3 eV can differ, since a flatter band nearby can outweigh that state.", "The rest of the states lies in shells that aren't named, such as most elements' outer s, or in no orbital, as between the atoms. Most metals' empty p shells aren't projected on, so their neighbours' counts and shares take in part of that weight.", "The d shells of La and U are wide enough to take in part of the neighbours' states, so their weight in the filled states can be too high.", "The f shell of La is empty in the free atom, so its count is mixed in from other states, and its weight in the filled states depends much on the projection.", "The remaining notes are on the crystal's structure and ground state.", "A partly filled 5f shell has several states in r²SCAN, and a calculation can end in one that is up to 0.1 eV per atom above the lowest, with another gap and another ranking of the magnetic orders.", "The ground state's moments on uranium are the spins alone, without the orbital moments that spin–orbit coupling brings. The real moments on uranium, and their order, may be quite different, or they may vanish.", "r²SCAN puts the filled 5f levels of uranium too high and the empty ones too low, so the real gap may be much wider than r²SCAN's.", "The ground state's band edges weren't searched for again with spin–orbit coupling, so its gap with that may be too wide. The ground state's two gaps alone don't show whether spin–orbit coupling has inverted the bands.", "With spin–orbit coupling a gap in r²SCAN is usually too narrow, unless the bands are inverted, so it needn't be nearer the real one than the gap without.", "r²SCAN can choose the wrong magnetic order, or give one to a crystal that really has none."], "caution": "The crystal's structure or ground state is in some doubt; see the notes after the results.", "structure": {"cell": {"a": 11.993, "b": 8.299, "c": 7.601}, "sites": [["La", "8d", 0.1753, 0.0015, 0.0288], ["U", "4c", 0.0094, 0.25, 0.5688], ["S", "4c", 0.0015, 0.25, 0.9533], ["S", "4c", 0.1876, 0.25, 0.3367], ["S", "4c", 0.2872, 0.25, 0.8099], ["S", "8d", 0.092, 0.5385, 0.6635]], "relaxed_in": "r²SCAN", "starting_structure": "a calculated one from the Materials Project"}, "values": {"filled_shells": {"La 5d": {"electrons_per_atom": 1.7, "centre_eV": null, "lower_mark_eV": null, "upper_mark_eV": -2.2}, "La 4f": {"electrons_per_atom": 0.2, "centre_eV": -2.49, "lower_mark_eV": -3.9, "upper_mark_eV": -1.5}, "U 6d": {"electrons_per_atom": 2.3, "centre_eV": null, "lower_mark_eV": null, "upper_mark_eV": -2.3}, "U 5f": {"electrons_per_atom": 2.8, "centre_eV": -1.01, "lower_mark_eV": -2.9, "upper_mark_eV": -0.2}, "S 3p": {"electrons_per_atom": 4.5, "centre_eV": -3.04, "lower_mark_eV": -4.5, "upper_mark_eV": -1.7}}, "shares_within_0.3_eV_of_the_valence_band_top_percent": {"U 5f": 78, "S 3p": 16, "La 5d": 2, "U 6d": 1, "La 4f": 1, "the rest": 1}, "shares_within_0.3_eV_of_the_conduction_band_bottom_percent": {"U 5f": 81, "S 3p": 6, "La 5d": 5, "U 6d": 3, "La 4f": 2, "the rest": 3}, "shares_of_the_highest_filled_state_percent": {"U 5f": 71, "S 3p": 25, "U 6d": 1, "La 5d": 1, "La 4f": 1, "the rest": 1}, "shares_of_the_lowest_empty_state_percent": {"U 5f": 53, "La 5d": 28, "U 6d": 7, "S 3p": 4, "La 4f": 2, "the rest": 6}, "other_spins_edge_below_the_valence_band_top_eV": 1.01, "other_spins_edge_above_the_conduction_band_bottom_eV": 0.35, "top_and_bottom_have_opposite_spins": false}, "ground_state": {"method": "r²SCAN", "program": "our DFT code", "energy_above_hull_meV_per_atom": 0, "magnetic_order": "ferromagnetic", "kind_of_order_is_decided_in_this_method": false}, "notes_on_the_results": {"notes": ["Part of La 5d lies far down, among the s bands, which pull its lower mark down to −12.2 eV, and can pull its centre too, which comes out at −4.30 eV, so neither is given as a value.", "Part of U 6d lies far down, among the s bands, which pull its lower mark down to −12.6 eV, and can pull its centre too, which comes out at −5.07 eV, so neither is given as a value.", "Energies are from the valence-band top, and states are counted down to −12 eV, or −17 for La 5d, U 6d and S 3p. A shell may have gaps between its marks, so its centre is a mean and needn't be a level. Weight in a distant band can pull a mark far out, and the centre too.", "The remaining notes are on the crystal's structure and ground state.", "The magnetic order is undecided, since the lowest states are too close to rank with confidence.", "The gap depends on the order: in r²SCAN and on the same k-points, another state, with opposed spins and no net moment, has a gap that is 0.11 eV wider."]}, "run_times": {"this_property": ["Our DFT code, r²SCAN single point with density of states (32 atoms, 48 k-points, 280-point k-mesh for the density of states, spin-polarised): 4.9 min on 16 vCPUs (AMD EPYC)."]}}